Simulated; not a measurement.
{"formula": "GeO", "space_group": "Pca2_1", "property": "Seebeck coefficient against doping and temperature", "of": {"carriers": "holes"}, "method": {"name": "Boltzmann equation at a constant relaxation time, on HSE06's bands with spin–orbit coupling, as our own script fitted them to its levels and r²SCAN's", "program": "The DFT code and BoltzTraP2 26.3.1"}, "notes": ["BoltzTraP2 interpolated the bands from 448 k-points that symmetry leaves distinct, and misses further points near the edges by about 1 meV.", "Each mass is that of one parabolic band with as many holes and the same conductivity or Seebeck coefficient.", "The values without an axis are for grains of all orientations side by side.", "While one sign of carrier conducts, the coefficient depends on how the relaxation time changes with energy, and not on its length. The second set of values has scattering in proportion to the density of states, which in doped crystals missed measurements by more, nearly always falling short, and sometimes had the wrong sign.", "The highest power factor is sought among the dopings of 10¹⁷ to 10²¹ per cm³ that give the coefficient the carriers' own sign, and leave the Fermi level within 0.5 eV of the gap.", "Doping only moves the Fermi level in the static crystal's bands, which is crude at 10²¹ per cm³. Phonon drag and polarons are left out, and whether the crystal can be so doped or so heated isn't calculated.", "The remaining notes are on the crystal's structure and ground state.", "The gap in r²SCAN+rVV10 is typically 20 to 30% too narrow, by our tests."], "caution": "Some of these results are doubtful; see the notes after them.", "values": {"net_doping_per_cm3": [1e+18, 1e+19, 1e+20, 1e+21], "seebeck_coefficient_microvolt_per_K": {"300 K": [501, 305, 124, 28], "600 K": [584, 386, 195, 55], "900 K": [633, 435, 240, 81]}, "seebeck_coefficient_with_scattering_by_density_of_states_microvolt_per_K": {"300 K": [462, 268, 98, 16], "600 K": [546, 349, 161, 33], "900 K": [593, 395, 203, 50]}, "seebeck_coefficient_by_axis_microvolt_per_K": {"a": {"300 K": [516, 319, 135, 31], "600 K": [599, 401, 207, 61], "900 K": [647, 449, 254, 89]}, "b": {"300 K": [498, 301, 122, 27], "600 K": [580, 382, 191, 52], "900 K": [628, 430, 236, 76]}, "c": {"300 K": [500, 303, 124, 29], "600 K": [583, 386, 195, 57], "900 K": [633, 436, 242, 83]}}, "conductivity_over_relaxation_time_1e18_per_ohm_m_s": {"300 K": [0.032, 0.32, 3.3, 32], "600 K": [0.033, 0.33, 3.3, 31], "900 K": [0.033, 0.33, 3.3, 31]}, "conductivity_over_relaxation_time_by_axis_1e18_per_ohm_m_s": {"a": {"300 K": [0.015, 0.15, 1.7, 20], "600 K": [0.017, 0.17, 1.8, 20], "900 K": [0.018, 0.18, 1.8, 20]}, "b": {"300 K": [0.059, 0.59, 5.9, 52], "600 K": [0.058, 0.58, 5.7, 51], "900 K": [0.057, 0.56, 5.6, 50]}, "c": {"300 K": [0.023, 0.23, 2.4, 23], "600 K": [0.023, 0.23, 2.3, 23], "900 K": [0.023, 0.23, 2.3, 23]}}, "fermi_level_below_the_valence_band_top_eV": {"300 K": [-0.09, -0.02, 0.07, 0.36], "600 K": [-0.22, -0.1, 0.04, 0.36], "900 K": [-0.38, -0.2, 0.0, 0.34]}, "conductivity_mass_in_electron_masses": {"300 K": [0.87, 0.87, 0.86, 0.89], "600 K": [0.86, 0.86, 0.86, 0.9], "900 K": [0.87, 0.87, 0.87, 0.91]}, "seebeck_mass_in_electron_masses": {"300 K": [1.1, 1.1, 1.0, 0.94], "600 K": [1.0, 1.0, 0.99, 0.94], "900 K": [0.98, 0.98, 0.97, 0.94]}, "highest_power_factor_over_relaxation_time_1e10_W_per_m_K2_s": {"300 K": 5.1, "600 K": 13, "900 K": 23}, "doping_at_that_power_factor_per_cm3": {"300 K": 8e+19, "600 K": 2e+20, "900 K": 4e+20}, "seebeck_coefficient_at_that_power_factor_microvolt_per_K": {"300 K": 137, "600 K": 140, "900 K": 143}, "gap_of_these_bands_eV": 2.71}, "structure": {"cell": {"a": 5.054, "b": 5.268, "c": 4.739}, "sites": [["Ge", "4a", 0.0372, 0.22, 0], ["O", "4a", 0.1232, 0.0951, 0.369]], "relaxed_in": "r²SCAN+rVV10", "starting_structure": "a guess, made by putting other elements into another crystal's structure, and relaxing or resizing it with learned potentials"}, "ground_state": {"method": "r²SCAN+rVV10", "program": "dft", "energy_above_hull_meV_per_atom": 170, "magnetic_order": "none"}, "notes_on_the_results": {"notes": ["The bands are r²SCAN's, corrected by a fit to HSE06's own levels at 57 k-points. Near the edges the fit misses a point that is left out of it by about 2 meV, on average.", "The bands have a gap of 2.71 eV, against a gap of 2.21 eV in r²SCAN with spin–orbit coupling.", "Within 0.3 eV of their top, the valence bands have maxima at Γ (one valley)."], "on_the_method": {"known_error": "In our only tests with gaps over 1 eV in r²SCAN, on three oxides and TiCoSb, whose gaps reach 2.2 eV, it fell short of all 14 measured coefficients, typically by a third."}}, "run_times": {"this_property": ["r²SCAN single point, 2 runs (8 atoms): 8 s (96 k-points) and 16 s (300 k-points) on 4 vCPUs (AMD EPYC).", "r²SCAN single point with band energies, 2 runs (8 atoms, 96 k-points): 10 s (bands at 21 k-points) and 19 s (bands at 114 k-points) on 4 vCPUs (AMD EPYC).", "r²SCAN+SOC single point with band energies, 5 runs (8 atoms, 96 k-points): from 19 s (bands at 63 k-points) to 28 s (bands at 121 k-points) on 16 vCPUs (AMD EPYC), summing to 1.9 min.", "r²SCAN+SOC single point with band energies, 2 runs (8 atoms, 96 k-points): 31 s (bands at 12 k-points) and 37 s (bands at 9 k-points) on 4 vCPUs (AMD EPYC).", "Gaussian-process model of a hybrid's correction to the bands, 3 runs: 3 to 4 s each on 4 vCPUs (AMD EPYC), summing to 10 s.", "HSE06+SOC single point with band energies, 2 runs (8 atoms, 36 k-points, light settings): 1.7 min (bands at 20 k-points) and 1.9 min (bands at 25 k-points) on 16 vCPUs (AMD EPYC).", "BoltzTraP2, band interpolation and Boltzmann transport (8 atoms, 12 bands, 448 irreducible k-points): 10 s on 4 vCPUs (AMD EPYC).", "BoltzTraP2, band interpolation and search for valleys (8 atoms, 12 bands, 448 irreducible k-points): 6 s on 4 vCPUs (AMD EPYC).", "Together these used 98 vCPU-minutes."]}}